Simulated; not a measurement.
{"subject": "Diffusion of N along the Σ13 (510)[001] symmetric tilt boundary of Cu (fcc)", "series": ["Solutes and the host's own atoms diffusing along the Σ13 (510)[001] symmetric tilt boundary of Cu (fcc), in which the moving element changes", "Diffusion of N along grain boundaries of Cu (fcc), in which the boundary changes", "Diffusion of N along the Σ13 (510)[001] symmetric tilt boundary of metals, in which the host changes"], "method": "Plane-wave PAW r²SCAN, at a cutoff of 510 eV, with no spin–orbit coupling, zero-point energy, tunnelling or entropy. The periodic cell has 204 sites and one defect, 9.1 Å from its images. Its size is fixed, as are the atoms at its second boundary, 12.1 Å away. The perfect crystal's cell has 108 sites, and meshes that are about as dense. A learned potential proposed the defect's forms and the hops between them, some of several atoms at once, within about 4.5 Å of the boundary. An optimiser of ours then relaxed on r²SCAN's forces the forms that might be lowest, and the forms and saddles of the lowest routes, aiming at 0.03 eV/Å, on 4 k-points and with a Gaussian smearing of 0.25 eV. Those runs had no spin. For some lesser hop it found only a path that stays under the route's top, and no saddle. Hops in which atoms pass from site to site in a ring round the cell were left out. Each relaxed hop was traced from end to end, in steps that move no atom by more than about 1 Å, so a short one may have no points but its ends and its top. No frequencies were calculated. Each energy is a single point on 25 k-points, with a search for lower electronic states, extrapolated from a smearing of 0.15 eV. There the program solves a few k-points and interpolates to the rest, and the search's trials take a coarser mesh. The other methods are such single points on r²SCAN's deciding structures, on 25 k-points, scaled to their own volume of Cu: PBEsol (480 eV, lengths × 0.9964) and RPBE (480 eV, lengths × 1.0269). Lengths, charges and moments are r²SCAN's. A route is a chain of hops that carries N on without end, at least partly along the named direction, and its migration barrier is its highest point over that defect's lowest form. Each activation energy counts from the lowest state in its own cell, so where the boundary binds the mover it can have a higher one than the crystal and still carry more. An activation energy adds the cost of forming that defect from the lowest state of N in the same cell, with the host's atoms taken from or given to the perfect crystal. N was made to travel only as an interstitial.", "known_errors": "In random cases without a gap, a second search, twice as hard and on another potential, changed the easiest direction's value by 0.03 eV on average (2% of the mean value), and by over 0.1 eV in 4 of 32, and the other direction's by 0.02 eV on average (1% of the mean value), and by over 0.1 eV in 3 of 32. In tests, mostly of metals' grain boundaries, a new search in a cell of about twice the area changed the easiest direction's value by 0.15 eV on average (8% of the mean value), and by over 0.1 eV in 7 of 12, and the other direction's by 0.13 eV on average (6% of the mean value), and by over 0.1 eV in 3 of 11. One ordered boundary or interface at 0 K isn't a real one, which is more disordered and has many routes.", "lab_check": "This sort missed its lab check, of activation energies in metals. Differences between guests in one metal were off by 0.41 eV, or 148% of their measured size. Differences between metals' self-diffusion were off by 0.50 eV, or 54% of their measured size. Most guests' measurements are of the triple product, which includes segregation, and were compared with the route's top over the guest in the perfect crystal. The median of three of our higher-energy boundaries stood for a polycrystal. Each was taken in its easiest direction, though a real polycrystal needs the harder ones too.", "clean_boundary": {"method": "r²SCAN", "crystal": "fcc", "sigma": 13, "disorientation_deg": 22.62, "energy_J_m2": 0.942, "excess_volume_A": 0.22, "work_of_separation_J_m2": 2.78, "roomiest_hole_radius_A": 2.04, "roomiest_hole_radius_in_the_bulk_A": 1.79, "repeat_in_coincidence_cells": 1, "found_by": "A search of 1,031 trials on interatomic potentials, ranked by the learned PET-MAD, varied the grains' slide, the boundary's number of atoms and its repeat, at the crystal's composition. r²SCAN relaxed the lowest candidates, and this is the lowest of those that ended soundly, or the simplest that ties with it. Another form lies within 3% of its energy."}, "in_the_perfect_crystal": [{"defect": "N on a site", "searched": {"PET-MAD": {"starts": 5, "forms": 1}, "r²SCAN": {"forms": 1}}, "forms": [{"form": "A", "N": {"neighbours_A": {"Cu": [1.88, 1.89, 1.89, 1.89, 1.98]}, "next_atom_beyond_those_A": 3.03, "Voronoi_volume_A3": 9.6, "from_the_nearest_Cu_site_A": 1.63, "Bader_charge_e": -1.16}, "over_the_lowest_form_eV": {"r²SCAN": 0.0}}], "lowest_form_over_the_lowest_state_of_N_here_eV": {"r²SCAN": 0.8, "PBEsol": 0.87, "RPBE": 0.69}}, {"defect": "N as an interstitial", "searched": {"PET-MAD": {"starts": 23, "forms": 2, "paths": 8}, "r²SCAN": {"forms": 2, "paths": 1, "further_tops_looked_at": 3}}, "forms": [{"form": "A", "N": {"neighbours_A": {"Cu": [1.91, 1.91, 1.91, 1.91, 1.91, 1.92]}, "next_atom_beyond_those_A": 3.14, "Voronoi_volume_A3": 7.0, "Bader_charge_e": -1.26}, "over_the_lowest_form_eV": {"r²SCAN": 0.0}}, {"form": "B", "N": {"neighbours_A": {"Cu": [1.81, 1.81, 1.81, 1.82]}, "next_atom_beyond_those_A": 2.98, "Voronoi_volume_A3": 8.7, "Bader_charge_e": -1.09}, "over_the_lowest_form_eV": {"r²SCAN": 1.08}}], "lowest_form_over_the_lowest_state_of_N_here_eV": {"r²SCAN": 0.0, "PBEsol": 0.0, "RPBE": 0.0}, "main_hops": [{"hop": 1, "between_forms": ["A", "B"], "atoms_that_move_A": [["N", 1.55]], "N_at_the_top": {"neighbours_A": {"Cu": [1.81, 1.81, 1.81, 1.82]}, "next_atom_beyond_those_A": 2.98, "Voronoi_volume_A3": 8.7, "Bader_charge_e": -1.09}, "top": "Its higher end, as no barrier was found between the two.", "top_over_its_two_ends_eV": {"r²SCAN": [1.08, 0.0]}, "top_over_the_lowest_form_eV": {"r²SCAN": 1.08}}], "lowest_route_in_any_direction": {"hops_in_a_repeat": 2, "repeat_A": 2.53, "highest_hop": 1, "migration_barrier_eV": {"r²SCAN": 1.08, "PBEsol": 1.08, "RPBE": 0.86}}}], "at_the_boundary": [{"defect": "N on a site", "searched": {"PET-MAD": {"starts": 31, "forms": 17}, "r²SCAN": {"forms": 3}}, "forms": [{"form": "A", "N": {"height_A": 0.16, "neighbours_A": {"Cu": [1.9, 1.94, 1.95, 1.95, 1.97, 2.49]}, "next_atom_beyond_those_A": 3.27, "Voronoi_volume_A3": 9.1, "from_the_nearest_Cu_site_A": 1.79, "Bader_charge_e": -1.23}, "over_the_lowest_form_eV": {"r²SCAN": 0.0}}], "lowest_form_over_the_lowest_state_of_N_here_eV": {"r²SCAN": 0.48, "PBEsol": 0.51, "RPBE": 0.37}}, {"defect": "N as an interstitial", "searched": {"PET-MAD": {"starts": 86, "forms": 54, "paths": 415}, "r²SCAN": {"forms": 8, "paths": 7, "further_tops_looked_at": 19}}, "forms": [{"form": "A", "N": {"height_A": 0.23, "neighbours_A": {"Cu": [1.92, 1.98, 1.99, 1.99, 2.03, 2.1]}, "next_atom_beyond_those_A": 2.67, "Voronoi_volume_A3": 8.1, "Bader_charge_e": -1.25}, "over_the_lowest_form_eV": {"r²SCAN": 0.0}}, {"form": "B", "N": {"height_A": 1.51, "neighbours_A": {"Cu": [1.93, 1.98, 2.01, 2.02, 2.02]}, "next_atom_beyond_those_A": 2.47, "Voronoi_volume_A3": 8.6, "Bader_charge_e": -1.18}, "over_the_lowest_form_eV": {"r²SCAN": 0.41}}, {"form": "C", "N": {"height_A": 1.73, "neighbours_A": {"Cu": [1.88, 1.9, 1.91, 1.91, 1.93, 2.14]}, "next_atom_beyond_those_A": 2.96, "Voronoi_volume_A3": 7.4, "Bader_charge_e": -1.26}, "over_the_lowest_form_eV": {"r²SCAN": 0.72}}, {"form": "D", "N": {"height_A": 3.6, "neighbours_A": {"Cu": [1.89, 1.9, 1.92, 1.92, 1.96, 2.04]}, "next_atom_beyond_those_A": 2.9, "Voronoi_volume_A3": 7.3, "Bader_charge_e": -1.24}, "over_the_lowest_form_eV": {"r²SCAN": 0.98}}, {"form": "E", "N": {"height_A": 1.73, "neighbours_A": {"Cu": [1.9, 1.91, 1.92, 1.92, 1.97, 1.97]}, "next_atom_beyond_those_A": 2.94, "Voronoi_volume_A3": 7.2, "Bader_charge_e": -1.24}, "over_the_lowest_form_eV": {"r²SCAN": 1.05}}, {"form": "F", "N": {"height_A": 1.5, "neighbours_A": {"Cu": [1.88, 1.92, 1.95, 2.01, 2.01]}, "next_atom_beyond_those_A": 2.46, "Voronoi_volume_A3": 8.5, "Bader_charge_e": -1.18}, "host_atoms_well_off_their_sites": 1, "over_the_lowest_form_eV": {"r²SCAN": 1.1}}, {"form": "G", "N": {"height_A": 1.59, "neighbours_A": {"Cu": [1.96, 1.99, 2.01, 2.05, 2.06]}, "next_atom_beyond_those_A": 2.48, "Voronoi_volume_A3": 8.5, "Bader_charge_e": -1.16}, "host_atoms_well_off_their_sites": 1, "over_the_lowest_form_eV": {"r²SCAN": 1.12}}], "lowest_form_over_the_lowest_state_of_N_here_eV": {"r²SCAN": 0.0, "PBEsol": 0.0, "RPBE": 0.0}, "main_hops": [{"hop": 1, "between_forms": ["B", "A"], "atoms_that_move_A": [["N", 2.48]], "N_at_the_top": {"height_A": 1.27, "neighbours_A": {"Cu": [1.89, 1.9, 2.05, 2.06, 2.07]}, "next_atom_beyond_those_A": 2.37, "Voronoi_volume_A3": 8.8, "Bader_charge_e": -1.18}, "top_over_its_two_ends_eV": {"r²SCAN": [0.11, 0.52]}, "top_over_the_lowest_form_eV": {"r²SCAN": 0.52}}, {"hop": 2, "between_forms": ["B", "C"], "atoms_that_move_A": [["N", 2.67]], "N_at_the_top": {"height_A": 1.21, "neighbours_A": {"Cu": [1.81, 1.81, 1.93, 2.03]}, "next_atom_beyond_those_A": 2.54, "Voronoi_volume_A3": 9.2, "Bader_charge_e": -1.14}, "top_over_its_two_ends_eV": {"r²SCAN": [0.88, 0.56]}, "top_over_the_lowest_form_eV": {"r²SCAN": 1.29}}, {"hop": 3, "between_forms": ["E", "D"], "atoms_that_move_A": [["N", 2.34]], "N_at_the_top": {"height_A": 2.37, "neighbours_A": {"Cu": [1.87, 1.87, 1.98, 2.0]}, "next_atom_beyond_those_A": 2.31, "Voronoi_volume_A3": 8.4, "Bader_charge_e": -1.16}, "top_over_its_two_ends_eV": {"r²SCAN": [0.36, 0.43]}, "top_over_the_lowest_form_eV": {"r²SCAN": 1.41}}, {"hop": 4, "between_forms": ["D", "C"], "atoms_that_move_A": [["N", 2.62]], "N_at_the_top": {"height_A": 2.53, "neighbours_A": {"Cu": [1.83, 1.83, 1.88, 1.94, 2.21]}, "next_atom_beyond_those_A": 2.51, "Voronoi_volume_A3": 8.0, "Bader_charge_e": -1.18}, "top_over_its_two_ends_eV": {"r²SCAN": [0.51, 0.76]}, "top_over_the_lowest_form_eV": {"r²SCAN": 1.48}}, {"hop": 5, "between_forms": ["F", "G"], "atoms_that_move_A": [["N", 2.6], ["Cu", 1.15]], "N_at_the_top": {"height_A": 1.93, "neighbours_A": {"Cu": [1.86, 1.87, 1.91, 1.95, 2.08, 2.28]}, "next_atom_beyond_those_A": 2.8, "Voronoi_volume_A3": 8.0, "Bader_charge_e": -1.18}, "top_over_its_two_ends_eV": {"r²SCAN": [0.41, 0.39]}, "top_over_the_lowest_form_eV": {"r²SCAN": 1.51}}], "lowest_route_along_[001]": {"hops_in_a_repeat": 2, "repeat_A": {"[001]": 3.58, "[1-50]": 0.0}, "highest_hop": 1, "migration_barrier_eV": {"r²SCAN": 0.52, "PBEsol": 0.49, "RPBE": 0.43}}, "lowest_route_along_[1-50]": {"hops_in_a_repeat": 7, "repeat_A": {"[001]": 7.15, "[1-50]": 9.12}, "highest_hop": 5, "migration_barrier_eV": {"r²SCAN": 1.51, "PBEsol": 1.46, "RPBE": 1.24}}}], "result": {"in the perfect crystal": {"carried_in_r²SCAN_by": "N as an interstitial", "activation_energy_eV": {"r²SCAN": 1.08, "PBEsol": 1.08, "RPBE": 0.86}}, "along [001]": {"carried_in_r²SCAN_by": "N as an interstitial", "activation_energy_eV": {"r²SCAN": 0.52, "PBEsol": 0.49, "RPBE": 0.43}}, "along [1-50]": {"carried_in_r²SCAN_by": "N as an interstitial", "activation_energy_eV": {"r²SCAN": 1.51, "PBEsol": 1.46, "RPBE": 1.24}}, "segregation_energy_eV_negative_if_bound": {"r²SCAN": -1.08, "PBEsol": -1.03, "RPBE": -0.84}, "easiest_top_over_the_lowest_state_in_the_perfect_crystal_eV": {"r²SCAN": -0.56, "PBEsol": -0.54, "RPBE": -0.41}, "easiest_direction_less_the_perfect_crystal_eV": {"r²SCAN": -0.56, "PBEsol": -0.59, "RPBE": -0.43}, "agreement": "The methods agree on the sign. In r²SCAN, PBEsol and RPBE the activation energy is lower along the boundary. They span 0.16 eV, or 27% of the largest.", "with_the_segregation_energy_counted": {"about": "That difference plus the segregation energy is the change in the activation energy of the flux of N, while it's dilute and in equilibrium with the perfect crystal. A strongly bound one soon fills its sites, and then gains less.", "easiest_direction_less_the_perfect_crystal_eV": {"r²SCAN": -1.64, "PBEsol": -1.62, "RPBE": -1.27}, "agreement": "The methods agree on the sign. In r²SCAN, PBEsol and RPBE that flux has a lower activation energy along the boundary. They span 0.37 eV, or 23% of the largest."}, "log10_rates": {"about": "The common logarithm of (kT/h) exp(−E/kT), per second, with that activation energy as E. The prefactor is assumed, and entropies and correlation are left out, so it may be off by a few powers of ten.", "at_100_C": {"easiest direction": {"r²SCAN": 5.9, "PBEsol": 6.3, "RPBE": 7.1, "spread": 1.2}, "perfect crystal": {"r²SCAN": -1.7, "PBEsol": -1.7, "RPBE": 1.3, "spread": 3.0}}, "at_400_C": {"easiest direction": {"r²SCAN": 9.3, "PBEsol": 9.5, "RPBE": 9.9, "spread": 0.6}, "perfect crystal": {"r²SCAN": 5.1, "PBEsol": 5.1, "RPBE": 6.7, "spread": 1.6}}}}, "structures": {"of": "N as an interstitial, at the boundary, relaxed in r²SCAN", "cell_A": [[10.727, 0.0, 0.0], [0.0, 9.1162, 0.0], [0.0, 0.0, 24.288]], "boundary_at_z_A": 12.14, "symbols": "Cu Cu Cu Cu Cu Cu Cu Cu Cu Cu Cu Cu Cu Cu Cu Cu Cu Cu Cu Cu Cu Cu Cu Cu Cu Cu Cu Cu Cu Cu Cu Cu Cu Cu Cu Cu Cu Cu Cu Cu Cu Cu Cu Cu Cu Cu Cu Cu Cu Cu Cu Cu Cu Cu Cu Cu Cu Cu Cu Cu Cu Cu Cu Cu Cu Cu Cu Cu Cu Cu Cu Cu Cu Cu Cu Cu Cu Cu Cu Cu Cu Cu Cu Cu Cu Cu Cu Cu Cu Cu Cu Cu Cu Cu Cu Cu Cu Cu Cu Cu Cu Cu Cu Cu Cu Cu Cu Cu Cu Cu Cu Cu Cu Cu Cu Cu Cu Cu Cu Cu Cu Cu Cu Cu Cu Cu Cu Cu Cu Cu Cu Cu Cu Cu Cu Cu Cu Cu Cu Cu Cu Cu Cu Cu Cu Cu Cu Cu Cu Cu Cu Cu Cu Cu Cu Cu Cu Cu Cu Cu Cu Cu Cu Cu Cu Cu Cu Cu Cu Cu Cu Cu Cu Cu Cu Cu Cu Cu Cu Cu Cu Cu Cu Cu Cu Cu Cu Cu Cu Cu Cu Cu Cu Cu Cu Cu Cu Cu Cu Cu Cu Cu Cu Cu N", "lowest_form_A": [[2.68, 0.61, 0.0], [0.89, 7.96, 0.0], [2.68, 6.13, 0.0], [0.89, 4.29, 0.0], [2.68, 2.72, 1.16], [0.89, 0.92, 1.52], [2.68, 8.12, 1.77], [0.89, 6.4, 1.9], [0.89, 6.4, 22.39], [2.68, 8.12, 22.52], [0.89, 0.92, 22.77], [2.68, 2.72, 23.13], [6.26, 0.61, 0.0], [4.47, 7.96, 0.0], [6.26, 6.13, 0.0], [4.47, 4.29, 0.0], [6.26, 2.72, 1.16], [4.47, 0.92, 1.52], [6.26, 8.12, 1.77], [4.47, 6.4, 1.9], [4.47, 6.4, 22.39], [6.26, 8.12, 22.52], [4.47, 0.92, 22.77], [6.26, 2.72, 23.13], [9.83, 0.61, 0.0], [8.04, 7.96, 0.0], [9.83, 6.13, 0.0], [8.04, 4.29, 0.0], [9.83, 2.72, 1.16], [8.04, 0.92, 1.52], [9.83, 8.12, 1.77], [8.04, 6.4, 1.9], [8.04, 6.4, 22.39], [9.83, 8.12, 22.52], [8.04, 0.92, 22.77], [9.83, 2.72, 23.13], [2.68, 4.81, 2.24], [0.9, 3.09, 2.74], [2.68, 1.22, 3.15], [0.9, 8.52, 3.48], [2.68, 6.79, 3.8], [0.9, 5.12, 4.11], [2.68, 3.39, 4.44], [0.9, 1.6, 4.81], [2.69, 8.92, 5.2], [0.9, 7.17, 5.59], [2.69, 5.42, 5.92], [0.9, 3.7, 6.21], [2.69, 1.96, 6.53], [0.9, 0.22, 6.91], [2.69, 7.55, 7.29], [0.9, 5.74, 7.68], [2.69, 4.0, 8.03], [0.9, 2.34, 8.34], [2.69, 0.61, 8.63], [0.9, 7.94, 8.95], [2.71, 6.08, 9.33], [0.9, 4.32, 9.89], [2.71, 2.68, 10.21], [0.9, 1.0, 10.38], [2.69, 8.24, 10.61], [0.9, 6.51, 10.89], [0.9, 8.54, 12.16], [2.7, 1.15, 12.16], [0.9, 2.93, 12.18], [2.82, 4.76, 12.39], [0.91, 6.38, 13.29], [2.7, 8.18, 13.66], [0.9, 0.98, 13.93], [2.71, 2.68, 14.1], [0.9, 4.28, 14.51], [2.71, 6.02, 14.9], [0.9, 7.87, 15.28], [2.69, 0.57, 15.65], [0.9, 2.3, 15.98], [2.7, 3.98, 16.29], [0.9, 5.73, 16.6], [2.69, 7.51, 16.98], [0.9, 0.18, 17.36], [2.69, 1.94, 17.75], [0.9, 3.68, 18.08], [2.68, 5.41, 18.38], [0.9, 7.15, 18.7], [2.68, 8.9, 19.09], [0.9, 1.58, 19.47], [2.68, 3.37, 19.85], [0.9, 5.11, 20.18], [2.68, 6.78, 20.49], [0.9, 8.51, 20.81], [2.68, 1.21, 21.14], [0.89, 3.08, 21.54], [2.68, 4.81, 22.05], [6.26, 4.81, 2.24], [4.47, 3.08, 2.74], [6.26, 1.22, 3.15], [4.47, 8.52, 3.48], [6.26, 6.79, 3.8], [4.47, 5.12, 4.11], [6.26, 3.38, 4.44], [4.47, 1.59, 4.82], [6.26, 8.92, 5.2], [4.48, 7.16, 5.58], [6.26, 5.42, 5.91], [4.47, 3.69, 6.21], [6.26, 1.96, 6.55], [4.48, 0.2, 6.92], [6.26, 7.53, 7.31], [4.49, 5.73, 7.68], [6.26, 4.0, 8.02], [4.48, 2.33, 8.33], [6.26, 0.59, 8.65], [4.48, 7.9, 8.98], [6.26, 6.03, 9.41], [4.47, 4.3, 9.89], [6.27, 2.71, 10.23], [4.49, 0.98, 10.37], [6.26, 8.18, 10.63], [4.44, 6.39, 10.98], [4.48, 8.5, 12.14], [6.27, 1.13, 12.15], [4.53, 2.95, 12.15], [6.26, 4.82, 12.02], [4.55, 6.39, 13.31], [6.26, 8.2, 13.68], [4.48, 0.96, 13.93], [6.27, 2.67, 14.08], [4.5, 4.29, 14.4], [6.26, 6.04, 14.96], [4.48, 7.89, 15.32], [6.26, 0.58, 15.66], [4.48, 2.31, 15.97], [6.26, 3.98, 16.27], [4.47, 5.72, 16.62], [6.26, 7.52, 17.0], [4.47, 0.19, 17.37], [6.26, 1.94, 17.76], [4.47, 3.68, 18.09], [6.26, 5.41, 18.38], [4.47, 7.15, 18.71], [6.26, 8.91, 19.09], [4.47, 1.58, 19.48], [6.26, 3.37, 19.85], [4.47, 5.11, 20.18], [6.26, 6.78, 20.49], [4.47, 8.51, 20.81], [6.26, 1.21, 21.14], [4.47, 3.08, 21.55], [6.26, 4.81, 22.05], [9.83, 4.81, 2.24], [8.05, 3.08, 2.74], [9.83, 1.22, 3.15], [8.05, 8.52, 3.48], [9.83, 6.79, 3.8], [8.05, 5.12, 4.11], [9.84, 3.39, 4.44], [8.04, 1.59, 4.82], [9.83, 8.92, 5.2], [8.04, 7.16, 5.58], [9.83, 5.42, 5.92], [8.05, 3.69, 6.21], [9.84, 1.97, 6.53], [8.04, 0.2, 6.92], [9.83, 7.55, 7.29], [8.04, 5.73, 7.68], [9.84, 4.0, 8.03], [8.05, 2.33, 8.33], [9.83, 0.61, 8.63], [8.05, 7.9, 8.98], [9.82, 6.08, 9.33], [8.05, 4.3, 9.89], [9.82, 2.68, 10.21], [8.04, 0.98, 10.37], [9.84, 8.24, 10.61], [8.08, 6.39, 10.99], [8.06, 8.49, 12.14], [9.82, 1.15, 12.16], [8.01, 2.96, 12.15], [9.71, 4.76, 12.42], [7.98, 6.39, 13.31], [9.83, 8.17, 13.66], [8.05, 0.96, 13.93], [9.82, 2.68, 14.1], [8.03, 4.29, 14.4], [9.82, 6.02, 14.89], [8.05, 7.88, 15.32], [9.84, 0.57, 15.64], [8.05, 2.31, 15.97], [9.83, 3.98, 16.29], [8.06, 5.72, 16.62], [9.84, 7.51, 16.98], [8.05, 0.19, 17.37], [9.84, 1.94, 17.75], [8.05, 3.68, 18.08], [9.84, 5.41, 18.38], [8.05, 7.15, 18.71], [9.84, 8.9, 19.08], [8.05, 1.58, 19.48], [9.84, 3.37, 19.85], [8.05, 5.11, 20.18], [9.84, 6.78, 20.49], [8.05, 8.51, 20.81], [9.84, 1.21, 21.14], [8.05, 3.08, 21.55], [9.83, 4.81, 22.05], [0.9, 4.89, 11.91]], "top_of_the_easiest_route_A": [[2.68, 0.61, 0.0], [0.89, 7.96, 0.0], [2.68, 6.13, 0.0], [0.89, 4.29, 0.0], [2.68, 2.72, 1.16], [0.89, 0.92, 1.52], [2.68, 8.12, 1.77], [0.89, 6.4, 1.9], [0.89, 6.4, 22.39], [2.68, 8.12, 22.52], [0.89, 0.92, 22.77], [2.68, 2.72, 23.13], [6.26, 0.61, 0.0], [4.47, 7.96, 0.0], [6.26, 6.13, 0.0], [4.47, 4.29, 0.0], [6.26, 2.72, 1.16], [4.47, 0.92, 1.52], [6.26, 8.12, 1.77], [4.47, 6.4, 1.9], [4.47, 6.4, 22.39], [6.26, 8.12, 22.52], [4.47, 0.92, 22.77], [6.26, 2.72, 23.13], [9.83, 0.61, 0.0], [8.04, 7.96, 0.0], [9.83, 6.13, 0.0], [8.04, 4.29, 0.0], [9.83, 2.72, 1.16], [8.04, 0.92, 1.52], [9.83, 8.12, 1.77], [8.04, 6.4, 1.9], [8.04, 6.4, 22.39], [9.83, 8.12, 22.52], [8.04, 0.92, 22.77], [9.83, 2.72, 23.13], [2.68, 4.81, 2.24], [0.9, 3.07, 2.74], [2.68, 1.21, 3.15], [0.9, 8.51, 3.48], [2.68, 6.78, 3.8], [0.9, 5.11, 4.1], [2.68, 3.37, 4.44], [0.9, 1.57, 4.82], [2.68, 8.89, 5.21], [0.9, 7.15, 5.59], [2.68, 5.42, 5.9], [0.89, 3.67, 6.2], [2.69, 1.92, 6.53], [0.9, 0.18, 6.94], [2.68, 7.5, 7.34], [0.89, 5.71, 7.69], [2.68, 3.97, 7.94], [0.9, 2.32, 8.33], [2.69, 0.59, 8.66], [0.9, 7.86, 9.01], [2.68, 5.97, 9.41], [0.82, 4.29, 9.87], [2.7, 2.77, 10.22], [0.92, 1.01, 10.38], [2.68, 8.18, 10.63], [0.86, 6.38, 11.02], [0.89, 8.52, 12.15], [2.7, 1.15, 12.14], [0.86, 2.96, 12.17], [2.57, 4.86, 12.63], [0.79, 6.44, 13.35], [2.68, 8.2, 13.67], [0.9, 0.99, 13.93], [2.68, 2.7, 14.09], [0.86, 4.32, 14.43], [2.65, 6.06, 14.92], [0.89, 7.92, 15.34], [2.69, 0.6, 15.64], [0.89, 2.33, 15.97], [2.68, 4.0, 16.28], [0.89, 5.74, 16.64], [2.68, 7.53, 16.99], [0.9, 0.21, 17.38], [2.68, 1.96, 17.75], [0.9, 3.7, 18.08], [2.69, 5.43, 18.38], [0.9, 7.17, 18.72], [2.68, 8.92, 19.09], [0.89, 1.6, 19.48], [2.68, 3.39, 19.85], [0.9, 5.12, 20.18], [2.68, 6.79, 20.49], [0.89, 8.52, 20.81], [2.68, 1.22, 21.14], [0.9, 3.09, 21.55], [2.68, 4.81, 22.05], [6.26, 4.81, 2.24], [4.47, 3.07, 2.75], [6.26, 1.21, 3.15], [4.47, 8.51, 3.48], [6.26, 6.78, 3.8], [4.47, 5.11, 4.1], [6.26, 3.37, 4.44], [4.47, 1.57, 4.82], [6.26, 8.9, 5.2], [4.47, 7.15, 5.57], [6.28, 5.41, 5.89], [4.49, 3.68, 6.2], [6.28, 1.92, 6.53], [4.47, 0.16, 6.92], [6.27, 7.52, 7.29], [4.49, 5.74, 7.63], [6.32, 3.97, 7.96], [4.5, 2.26, 8.27], [6.27, 0.55, 8.65], [4.47, 7.86, 9.01], [6.29, 6.05, 9.33], [4.65, 4.26, 9.66], [6.31, 2.64, 10.2], [4.47, 0.98, 10.37], [6.25, 8.15, 10.64], [4.5, 6.27, 11.03], [4.47, 8.48, 12.13], [6.24, 1.15, 12.14], [4.5, 3.06, 12.13], [6.37, 4.85, 12.43], [4.5, 6.44, 13.37], [6.26, 8.21, 13.68], [4.47, 1.0, 13.9], [6.26, 2.73, 14.05], [4.48, 4.32, 14.43], [6.3, 6.05, 14.91], [4.47, 7.93, 15.33], [6.25, 0.61, 15.64], [4.47, 2.33, 15.96], [6.26, 4.0, 16.27], [4.47, 5.75, 16.6], [6.26, 7.54, 16.99], [4.47, 0.21, 17.38], [6.26, 1.96, 17.75], [4.47, 3.7, 18.07], [6.25, 5.43, 18.38], [4.47, 7.16, 18.71], [6.25, 8.92, 19.09], [4.47, 1.6, 19.48], [6.26, 3.39, 19.85], [4.47, 5.12, 20.18], [6.26, 6.79, 20.49], [4.47, 8.52, 20.81], [6.26, 1.22, 21.14], [4.47, 3.09, 21.55], [6.26, 4.81, 22.05], [9.84, 4.81, 2.24], [8.05, 3.07, 2.74], [9.84, 1.2, 3.15], [8.05, 8.51, 3.48], [9.84, 6.78, 3.8], [8.06, 5.11, 4.1], [9.84, 3.37, 4.43], [8.06, 1.57, 4.81], [9.85, 8.9, 5.2], [8.06, 7.15, 5.57], [9.85, 5.41, 5.9], [8.07, 3.67, 6.19], [9.85, 1.93, 6.55], [8.06, 0.17, 6.92], [9.85, 7.51, 7.31], [8.07, 5.73, 7.66], [9.83, 3.98, 8.01], [8.07, 2.28, 8.32], [9.86, 0.57, 8.66], [8.06, 7.88, 8.99], [9.81, 6.02, 9.4], [8.03, 4.29, 9.87], [9.81, 2.69, 10.24], [8.06, 0.94, 10.37], [9.83, 8.18, 10.64], [8.02, 6.36, 11.01], [8.05, 8.5, 12.16], [9.83, 1.14, 12.15], [8.04, 2.97, 12.14], [9.82, 4.8, 12.12], [8.12, 6.43, 13.34], [9.83, 8.24, 13.7], [8.04, 0.99, 13.92], [9.83, 2.7, 14.06], [8.07, 4.31, 14.4], [9.82, 6.07, 14.98], [8.04, 7.92, 15.33], [9.83, 0.62, 15.66], [8.04, 2.33, 15.96], [9.83, 3.99, 16.28], [8.04, 5.74, 16.64], [9.83, 7.55, 17.01], [8.04, 0.21, 17.38], [9.83, 1.96, 17.76], [8.04, 3.69, 18.08], [9.83, 5.43, 18.38], [8.04, 7.17, 18.72], [9.83, 8.92, 19.1], [8.04, 1.59, 19.48], [9.83, 3.39, 19.85], [8.04, 5.12, 20.18], [9.83, 6.79, 20.49], [8.04, 8.52, 20.81], [9.83, 1.22, 21.14], [8.04, 3.08, 21.55], [9.83, 4.81, 22.05], [3.26, 4.64, 10.87]]}, "run_times": ["search for forms and paths on the learned potential PET-MAD, 15 runs (108 to 205 atoms): 2 to 654 s each on 8 vCPUs (AMD EPYC, AMD EPYC 9755, Intel Xeon).", "search for forms and paths on the learned potential PET-MAD, 2 runs (204 to 205 atoms): 19 to 12,838 s each on 16 vCPUs (AMD EPYC 9755, Intel Xeon 6975P-C).", "force constants on the learned potential PET-MAD, from which DFT's optimiser starts, 11 runs (204 to 205 atoms): 76 to 291 s each on 8 vCPUs (AMD EPYC 9755).", "r²SCAN relaxations of forms, paths and saddles in the DFT code, 13 runs (204 to 205 atoms): 15 to 152 s each on one H100.", "r²SCAN single point, with a search for lower electronic states, in the DFT code, 17 runs (108 to 205 atoms): 39 to 71 s each on one H100.", "PBEsol stresses of the perfect crystal, for its lattice, in the DFT code (1 atoms): 4 s on 16 vCPUs (AMD EPYC).", "PBEsol single point, with a search for lower electronic states, in the DFT code, 10 runs (108 to 205 atoms): 23 to 45 s each on one H100.", "RPBE stresses of the perfect crystal, for its lattice, in the DFT code (1 atoms): 5 s on 16 vCPUs (AMD EPYC).", "RPBE single point, with a search for lower electronic states, in the DFT code, 10 runs (108 to 205 atoms): 25 to 54 s each on one H100.", "r²SCAN single point, with a search for lower electronic states, in the DFT code (204 atoms): 663 s on 32 vCPUs (AMD EPYC).", "r²SCAN relaxations of forms, paths and saddles in the DFT code, 5 runs (108 to 109 atoms): 190 to 2,265 s each on 8 vCPUs (AMD EPYC 9755).", "r²SCAN single point, with a search for lower electronic states, in the DFT code (108 atoms): 481 s on 16 vCPUs (AMD EPYC)."]}